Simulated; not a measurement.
{"formula": "MgIn2O4", "space_group": "Imma", "property": "effective masses", "method": {"name": "r²SCAN without spin–orbit coupling or phonons, as the bare bands' conductivity masses, averaged over each edge's carriers at 300 K", "program": "The DFT code and BoltzTraP2 26.3.1", "known_error": "We have no test on bands as narrow as its holes', whose masses depend strongly on the functional, and whose real carriers often hop as small polarons, while in our tests the electrons' masses of 12 semiconductors were 8% off HSE06's."}, "notes": ["A carrier's mass is the harmonic mean over directions.", "The distance to the next band is the least at one k-point, among the states within 0.1 eV of the edge.", "The remaining notes are on the crystal's structure and ground state.", "The gap of an oxide of Zn, Cd, In or tetravalent Sn in r²SCAN is often half the real one."], "structure": {"cell": {"a": 6.241, "b": 6.357, "c": 8.847}, "sites": [["Mg", "4c", 0.25, 0.25, 0.25], ["In", "4a", 0, 0, 0], ["In", "4e", 0, 0.25, 0.6308], ["O", "8h", 0, 0.0241, 0.2428], ["O", "8i", 0.2358, 0.25, 0.0119]], "relaxed_in": "r²SCAN", "starting_structure": "a calculated one from the Materials Project"}, "values": {"electron_mass_mₑ": 0.25, "electron_masses_by_direction_mₑ": {"along c": 0.25, "along b": 0.25, "along a": 0.26}, "electron_density_of_states_mass_mₑ": 0.25, "effective_density_of_conduction_states_at_300_K_per_cm3": 3e+18, "conduction_bottom_at": "Γ", "distance_to_the_next_conduction_band_eV": 2.99, "hole_mass_mₑ": 3.2, "hole_masses_by_direction_mₑ": {"along c": 2.1, "along b": 4.3, "along a": 4.4}, "hole_density_of_states_mass_mₑ": 3.6, "effective_density_of_valence_states_at_300_K_per_cm3": 1.7e+20, "valence_top_at": "Γ", "distance_to_the_next_valence_band_eV": 0.0}, "ground_state": {"method": "r²SCAN", "program": "dft", "energy_above_hull_meV_per_atom": 33, "magnetic_order": "none"}, "run_times": {"this_property": ["r²SCAN single point with band energies, 2 runs (14 atoms, 4×4×4 k-mesh): 12 s (bands at 58 k-points) and 15 s (bands at 81 k-points) on 4 vCPUs (AMD EPYC).", "r²SCAN single point with band energies, 4 runs (14 atoms, 4×4×4 k-mesh): from 8 s (bands at 258 k-points) to 15 s (bands at 320 k-points) on 16 vCPUs (AMD EPYC), summing to 43 s.", "BoltzTraP2, band interpolation and Boltzmann transport (14 atoms, 9 bands, 650 irreducible k-points): 22 s on 4 vCPUs (Intel Xeon).", "Together these used 15 vCPU-minutes."]}}